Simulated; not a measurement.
{"formula": "BaNiAl", "space_group": "P2_13", "property": "optical response and colour of a metal", "method": {"name": "r²SCAN", "program": "dft", "known_error": "In our tests on 21 metals, its reflectance near 633 nm missed the measured one by 4 percentage points in the median, but by 19 to 28 in copper, TiN and AuAl₂, and in an earlier test by 38 in VN."}, "notes": ["The spectrum is that of independent particles, without local fields or spin–orbit coupling. The free electrons' damping isn't calculated, but taken as 0.1 eV. The transitions between bands are smeared by 0.1 eV, and their lifetimes, which would smooth peaks and dips, are left out.", "A reflectance is a flat surface's at normal incidence, and the colour is that of its mirror reflection in daylight. They and ε are means over polarisations. The film is free-standing and has that mean ε, and the sunlight is AM1.5G. The sphere is far smaller than the wavelength, and a value for a range is a mean over photon energy. The dip is the lowest clear local minimum from 390 to 750 nm, and its place is only rough.", "The lowest plasmon is taken as the first energy at which ε₁ rises through zero with an ε₂ under 2, or under 5 if that zero is sharp. The strongest peak of energy loss can lie far higher. Over 8 eV ε₁ often grazes zero, so the plasmon can be many eV wide, and another zero could have counted. Its energy hasn't been tested against measurement."], "values": {"unscreened_plasma_energy_of_free_electrons_eV": 2.75, "lowest_plasmon_eV": 10.46, "interband_onset_eV": null, "reflectance_percent": {"450 nm": 46, "550 nm": 53, "633 nm": 56, "650 nm": 55}, "permittivity_at_633_nm": {"ε1": -2.2, "ε2": 20}, "dip_in_reflectance": {"wavelength_nm": 420, "reflectance_percent": 43}, "interband_ε2": {"0.5 eV": 32, "0.75 eV": 17, "1 eV": 12, "1.25 eV": 21, "1.5 eV": 24, "2 eV": 19, "3 eV": 9.6, "5 eV": 4.5}, "plasmonic_quality_−ε1/ε2_at_633_nm": 0.11, "colour_CIELAB": {"L*": 78, "a*": -2, "b*": 7, "C*": 7}, "sunlight_absorbed_by_an_opaque_piece_percent": 48, "daylight_through_a_10_nm_film_percent": 28, "absorption_of_a_small_sphere_in_water_um2_per_um3": {"400 to 700 nm": 21, "700 to 1350 nm": 5.4}, "mean_interband_ε2_from_800_to_2500_nm": 20}, "structure": {"cell": {"a": 6.729}, "sites": [["Ba", "4a", 0.3395, 0.3395, 0.3395], ["Ni", "4a", 0.092, 0.092, 0.092], ["Al", "4a", 0.6472, 0.6472, 0.6472]], "relaxed_in": "r²SCAN", "starting_structure": "a guess, made by putting other elements into a structure that a learned potential had relaxed, and scaling its cell"}, "ground_state": {"method": "r²SCAN", "program": "dft", "energy_above_hull_meV_per_atom": 233, "magnetic_order": "none"}, "notes_on_the_results": {"notes": ["The mean ε₁ first rises through zero at 0.88 eV, but with an ε₂ of 14 that is too damped to count as a plasmon. The lowest zero that is sharp, or has little loss, is the plasmon at 10.46 eV.", "Up to 8 eV, the mean ε₂ of the transitions between bands has a local peak of 24 at 1.5 eV. It is already over 1 at 0.3 eV, the lowest energy that is looked at, so no onset is given. A clear window, in which it stays under 1 just above the plasmon, is looked for only where the plasmon lies under 5 eV.", "The absorption of a small sphere of it in water has no strong, clear peak between 0.5 and 5 eV, but rises to 101 μm² per μm³ by 5 eV. The sphere's plasmon needs ε₁ near −3.5 and a small ε₂."]}, "run_times": {"this_property": ["r²SCAN single point with independent-particle optics (12 atoms, 250 k-points, 189 bands, k·p interpolation between the k-points): 90 s on 4 vCPUs (AMD EPYC)."]}}